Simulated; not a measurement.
{"material": "amorphous Hf₃₈Zr₂₉La₂₁Al₁₂ oxide", "nominal_atomic_percent": {"Al": 4.23, "Hf": 13.4, "La": 7.41, "O": 64.73, "Zr": 10.23}, "how_its_cells_were_made": "The learned potential PET-MAD-S 1.6 cooled 6 melts of about 101 atoms (starting temperature 4300 to 4500 K) at 94 to 99 K/ps, with its pressure corrected to DFT's, to 45% of their starting temperature, and then to 300 K in a few ps. VASP, in r²SCAN+rVV10 without spin, then relaxed each glass's atoms and volume at 0 K. Springs kept the hot anions from pairing. So fast a quench leaves more disorder than a real glass has, and the composition may really crystallise or unmix.", "cell": "Number 5 of 6. One cell's values scatter about the glass's.", "atoms_in_the_cell": {"Al": 4, "Hf": 14, "La": 8, "O": 66, "Zr": 10}, "structure": {"method": "A learned potential's quench, last relaxed in r²SCAN+rVV10 by our DFT code.", "cubic_cell_side_angstrom": 11.123, "positions_angstrom": {"Al": [[6.41, 4.88, 1.75], [0.97, 7.86, 9.59], [5.96, 2.83, 10.58], [0.06, 10.69, 4.35]], "Hf": [[0.99, 2.44, 0.69], [9.37, 1.57, 11.02], [9.36, 3.78, 3.0], [2.59, 1.99, 5.13], [2.32, 2.51, 8.43], [2.01, 8.1, 3.93], [1.27, 4.75, 3.14], [6.54, 8.32, 1.32], [4.25, 8.51, 10.33], [4.34, 5.41, 4.39], [7.57, 1.96, 8.3], [8.13, 10.21, 6.51], [4.73, 0.28, 7.9], [8.83, 5.41, 6.68]], "La": [[8.35, 10.96, 2.96], [7.74, 7.34, 4.26], [7.13, 5.94, 9.78], [5.26, 7.92, 7.02], [10.54, 2.39, 6.12], [3.31, 5.25, 10.59], [9.92, 7.22, 1.19], [7.92, 9.8, 9.75]], "O": [[0.23, 0.59, 10.88], [8.42, 8.62, 2.51], [1.46, 4.53, 8.91], [2.58, 2.62, 10.55], [2.61, 7.4, 9.98], [7.04, 9.61, 4.93], [9.2, 5.19, 0.15], [1.15, 9.23, 8.23], [1.35, 6.96, 5.67], [10.53, 5.55, 2.82], [0.99, 0.9, 4.99], [9.85, 9.78, 7.69], [5.52, 3.78, 5.0], [8.65, 11.03, 0.64], [0.16, 3.39, 3.98], [9.59, 10.41, 5.01], [4.88, 4.62, 2.56], [10.84, 3.04, 10.28], [6.02, 2.21, 6.91], [7.29, 3.51, 2.46], [4.91, 7.3, 0.74], [1.77, 3.36, 6.48], [6.48, 3.69, 8.92], [8.39, 4.65, 4.73], [2.98, 3.56, 3.9], [5.23, 1.44, 9.68], [1.12, 8.41, 2.19], [3.9, 1.06, 3.87], [10.15, 2.49, 1.59], [3.71, 5.44, 6.36], [8.28, 1.11, 6.4], [5.03, 2.06, 1.03], [2.65, 6.21, 3.52], [2.16, 0.95, 1.42], [2.91, 0.58, 9.11], [3.9, 3.89, 8.64], [9.29, 0.82, 9.09], [0.42, 6.85, 8.14], [6.41, 1.27, 3.94], [3.49, 1.63, 6.88], [5.48, 6.95, 4.66], [6.72, 5.66, 7.06], [5.94, 9.58, 10.94], [6.84, 0.03, 8.1], [8.46, 3.38, 7.05], [5.81, 4.5, 0.11], [9.1, 5.65, 8.62], [1.63, 4.26, 1.3], [7.64, 2.29, 10.49], [4.87, 10.36, 6.19], [9.01, 2.13, 4.13], [7.98, 7.86, 11.0], [0.64, 1.38, 7.95], [10.99, 10.77, 2.62], [7.18, 6.38, 2.11], [5.05, 6.89, 9.16], [9.44, 7.28, 6.01], [0.13, 9.18, 10.6], [3.58, 9.19, 3.95], [3.03, 9.97, 0.19], [4.48, 9.55, 8.63], [0.35, 6.53, 10.72], [0.84, 9.31, 5.07], [10.75, 4.74, 6.57], [6.03, 9.87, 2.52], [7.33, 8.63, 7.62]], "Zr": [[5.11, 10.47, 4.21], [10.58, 5.02, 9.82], [1.5, 5.36, 7.0], [1.09, 10.18, 1.09], [0.13, 10.85, 8.92], [11.12, 8.3, 6.7], [5.3, 4.14, 7.26], [5.05, 2.57, 2.99], [3.66, 0.81, 11.01], [7.35, 2.65, 5.22]]}}, "density": {"method": "The volume that VASP's r²SCAN+rVV10 gave after the learned potential's quench.", "known_error": "It was 4% from the measured density (root mean square) in 45 oxide glasses and dense films.", "g_per_cm3": 6.86}, "thermal_conductivity": {"method": "Calculated by the harmonic theory of Allen and Feldman, in r²SCAN+rVV10 without spin, by our plane-wave PAW DFT code. That relaxed the cell's atoms again at its volume, to 0.003 eV/Å, and found its force constants by perturbation theory, at 500 eV and Γ. They were interpolated to 4×4×4 wavevectors, with the long-ranged forces of the Born charges. A mode's diffusivity sums its couplings to the others by the heat flux, and we gave that sum's delta function a Gaussian's standard deviation of 1.1 meV, which is four spacings of the lower half of the modes. The modes have Bose–Einstein statistics, and the structure is frozen at every temperature. Anharmonicity, the long free paths of sound waves, any electrons' heat and a film's interfaces are left out.", "known_error": "It usually reads low, and it failed its check on films. For about 55 bulk oxide glasses at room temperature, it gave a median 0.8 of the measured value, and 0.65 to 1.1 for eight in ten. About a quarter of those were measured as diffusivities, which we multiplied by our own heat capacities. For 19 oxide and nitride films the median was 0.8 too, but that range was 0.5 to 1.6, and it predicted the changes between one laboratory's films no better than assuming none. In–Zn and In–Ga–Zn oxides read 0.45 to 0.75, and no oxide of Hf or Zr could be checked. Other temperatures are nearly unchecked, and the cold values can be much lower still, as Si₃N₄'s was at 100 K.", "at_300_k_w_per_m_k": 0.804, "along_x_y_and_z_at_300_k_w_per_m_k": [0.836, 0.778, 0.797], "by_temperature_w_per_m_k": {"100 K": 0.394, "150 K": 0.549, "200 K": 0.664, "250 K": 0.746, "300 K": 0.804, "400 K": 0.875, "500 K": 0.914, "600 K": 0.937}}, "dielectric_response": {"method": "Perturbation theory in r²SCAN+rVV10 by our DFT code, on a shifted 2×2×2 mesh, with the ions' part from the harmonic modes at Γ. One soft mode can dominate that part in a cell.", "known_error": "These weren't themselves checked against measurements. In 356 oxide cells both constants were a median 2% above those of a method in VASP, whose static constant erred by about 25% against measured oxides. That one was 1.6 to 1.8 times too high for five of nine films with much La or Zr, and only 0.4 to 0.6 of the four highest measured constants, those of Nb₂O₅, SrTa₂O₆, LaLuO₃ and a bismuth borate.", "electronic_dielectric_constant": 4.19, "static_dielectric_constant": 19.4, "mean_born_charges_e": {"Al": 3.03, "Hf": 4.87, "La": 4.16, "O": -2.47, "Zr": 4.95}}, "run_times": ["r²SCAN+rVV10 relaxation, perturbation theory with a field and Allen–Feldman sums in our DFT code (102 atoms): 717 s on 16 vCPUs (AMD EPYC)."]}